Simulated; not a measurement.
{"formula": "MnV2O6", "space_group": "C2/m", "property": "phonon spectrum", "method": {"name": "harmonic phonons by finite displacements in r²SCAN+U", "program": "The DFT code for the forces and phonopy 4.13 for the interpolation, with our own scripts for the force constants and sums", "known_error": "In our tests of r²SCAN on magnetic insulators, mostly with a U, the highest optical frequency at Γ, without any longitudinal shift, was typically 1% from the measured one and at worst 35% (17 crystals), and the entropy, which lacks the spins' part, up to 22% too low (4)."}, "notes": ["The force constants are from frozen waves at 14 distinct wavevectors, on a superlattice that is at least 13 Å across.", "The LO–TO splitting is from Born charges and ε∞ found by perturbation theory with PBEsol+U, on the crystal as relaxed in PBEsol+U, with a U of 3.9 eV on Mn and 2.4 eV on V, so the longitudinal modes and the highest frequency are less sure than the rest.", "The optical frequencies at Γ are without the shift of the longitudinal modes.", "The sums over the modes are given whether or not the crystal survives to each temperature, and leave out anharmonicity, thermal expansion and the spins' part.", "An instability between the calculated wavevectors could be missed, as could a weak one to a uniform strain.", "The Debye temperature is that of a Debye spectrum with the same mean frequency, and can lie far from the usual one, which rests on the sound waves.", "The dispersion's lines are in the reciprocal axes of the conventional cell, and run from Γ up to the wave that doubles the primitive cell. A point with * is interpolated, which is least sure for the lowest branches, and can make a real mode imaginary. At ζ = 0 the longitudinal modes have their shift for that direction.", "Wavevectors q are in the reciprocal axes of the conventional cell.", "The remaining notes are on the crystal's structure and ground state.", "In our tests on oxides of divalent Mn or Ni, the gap in r²SCAN with a U was mostly too narrow, by up to 1.8 eV.", "r²SCAN+U can choose the wrong magnetic order, or give one to a crystal that really has none."], "caution": "The crystal's structure or ground state is in some doubt; see the notes after the results.", "structure": {"cell": {"a": 9.326, "b": 3.505, "c": 6.743, "beta": 112.81}, "sites": [["Mn", "2a", 0, 0, 0], ["V", "4i", 0.1894, 0, 0.6487], ["O", "4i", 0.0332, 0, 0.7129], ["O", "4i", 0.3061, 0, 0.4348], ["O", "4i", 0.344, 0, 0.8838]], "relaxed_in": "r²SCAN+U (U = 1.7 eV on Mn and 1 eV on V)", "starting_structure": "a measured one from the Crystallography Open Database"}, "values": {"has_imaginary_modes": false, "highest_frequency_cm-1": 947, "optical_frequencies_at_gamma_cm-1": [131, 159, 161, 178, 187, 217, 265, 278, 284, 286, 312, 333, 337, 344, 393, 446, 509, 512, 515, 713, 775, 811, 852, 874], "highest_longitudinal_frequency_at_gamma_cm-1": 947, "frequencies_at_zone_boundary_cm-1": {"q = (0, 0, 1/2)": [51, 76, 100, 102, 122, 159, 185, 214, 229, 243, 267, 280, 308, 313, 330, 332, 350, 403, 451, 509, 513, 555, 713, 778, 835, 872, 894], "q = (1, 0, 0)": [74, 106, 110, 116, 120, 176, 185, 188, 225, 245, 258, 264, 311, 314, 328, 344, 348, 425, 465, 498, 504, 506, 714, 784, 826, 918, 921], "q = (1, 0, 1/2)": [87, 94, 141, 148, 150, 161, 169, 198, 208, 246, 251, 270, 277, 310, 317, 345, 360, 398, 462, 504, 505, 530, 714, 821, 857, 858, 934], "q = (1/2, 1/2, 0)": [110, 123, 134, 147, 178, 181, 185, 197, 231, 247, 254, 315, 320, 362, 381, 397, 417, 424, 427, 491, 499, 742, 743, 823, 837, 857, 888], "q = (1/2, 1/2, 1/2)": [119, 134, 143, 162, 173, 190, 191, 206, 222, 234, 250, 270, 344, 362, 373, 387, 418, 418, 451, 490, 499, 740, 768, 773, 850, 871, 882]}, "dispersion_cm-1": {"(ζ, 0, 0)": {"ζ = 0": [0, 0, 0, 131, 159, 178, 183, 217, 236, 265, 279, 284, 286, 312, 333, 345, 353, 397, 446, 509, 512, 516, 713, 811, 840, 874, 938], "ζ = 1/2": [44, 69, 88, 123, 139, 176, 184, 207, 224, 261, 263, 272, 310, 310, 319, 340, 376, 405, 447, 505, 507, 510, 713, 804, 827, 894, 931], "ζ = 1": [74, 106, 110, 116, 120, 176, 185, 188, 225, 245, 258, 264, 311, 314, 328, 344, 348, 425, 465, 498, 504, 506, 714, 784, 826, 918, 921]}, "(0, ζ, 0)": {"ζ = 0": [0, 0, 0, 133, 159, 161, 178, 187, 217, 265, 278, 286, 305, 312, 337, 345, 365, 393, 446, 512, 515, 713, 775, 811, 824, 852, 874], "ζ = 1/2": [113, 125, 138, 164, 167, 184, 203, 206, 207, 240, 250, 313, 327, 359, 382, 385, 417, 428, 438, 482, 506, 738, 768, 770, 851, 871, 884], "ζ = 1": [74, 106, 110, 116, 120, 176, 185, 188, 225, 245, 258, 264, 311, 314, 328, 344, 348, 425, 465, 498, 504, 506, 714, 784, 826, 918, 921]}, "(0, 0, ζ)": {"ζ = 0": [0, 0, 0, 131, 159, 172, 178, 195, 217, 265, 284, 286, 293, 312, 333, 345, 345, 404, 446, 509, 512, 546, 713, 805, 811, 874, 897], "ζ = 1/4*": [32, 46, 70, 120, 139, 163, 182, 205, 223, 266, 268, 282, 307, 312, 325, 332, 354, 404, 449, 509, 512, 551, 713, 787, 827, 874, 895], "ζ = 1/2": [51, 76, 100, 102, 122, 159, 185, 214, 229, 243, 267, 280, 308, 313, 330, 332, 350, 403, 451, 509, 513, 555, 713, 778, 835, 872, 894]}}, "density_of_states": {"bin_width_cm-1": 50, "percent_of_modes": [0, 4, 10, 11, 11, 8, 9, 10, 6, 7, 3, 0, 0, 1, 3, 4, 5, 6, 2]}, "mean_frequency_cm-1": 394, "mean_frequency_by_element_cm-1": {"Mn": 173, "V": 373, "O": 438}, "debye_temperature_of_the_mean_frequency_K": 755, "widest_gap_cm-1": 0, "zero_point_energy_meV_per_atom": 73.2, "vibrational_free_energy_meV_per_atom": {"50 K": 73, "100 K": 72, "200 K": 64, "298 K": 48, "600 K": -34, "1000 K": -197}, "vibrational_entropy_J_per_K_mol_atoms": {"50 K": 0.9, "100 K": 4.2, "200 K": 11.8, "298 K": 18.3, "600 K": 32.8, "1000 K": 44.8}, "isochoric_heat_capacity_J_per_K_mol_atoms": {"50 K": 2.4, "100 K": 7.5, "200 K": 14.5, "298 K": 18.3, "600 K": 22.7, "1000 K": 24.1}, "isochoric_specific_heat_at_298_K_J_per_g_K": 0.651, "mean_on_site_force_constant_N_per_m": {"Mn": 121, "V": 597, "O": 238}, "rms_displacement_along_one_axis_at_298_K_Å": {"Mn": 0.091, "V": 0.07, "O": 0.093}, "rms_displacement_along_one_axis_at_0_K_Å": {"Mn": 0.047, "V": 0.038, "O": 0.059}, "rms_displacement_by_axis_at_298_K_Å": {"Mn": {"a": 0.094, "b": 0.09, "c": 0.082}, "V": {"a": 0.073, "b": 0.061, "c": 0.07}, "O": {"a": 0.091, "b": 0.089, "c": 0.092}}}, "measured": ["Measured: standard entropy 198.7 J/(mol K), or 22.08 J/(K·mol of atoms) (298 K).", "Measured: standard entropy 198.7 J/(mol K) (298 K)."], "ground_state": {"method": "r²SCAN+U", "program": "dft", "energy_above_hull_meV_per_atom": 0, "magnetic_order": "ferromagnetic", "kind_of_order_is_decided_in_this_method": false}, "notes_on_the_results": {"notes": ["The zone's boundary is listed only where a wave doubles the cell. The softest mode there has 38% of its kinetic energy on V, 33% on Mn and 29% on O. Mn moves furthest.", "The spectrum has no gap wider than 6 cm⁻¹.", "The forces are those of its calculated ferromagnetic order at 0 K.", "The remaining notes are on the crystal's structure and ground state.", "The magnetic order is undecided, since the lowest states are too close to rank with confidence.", "The gap depends on the order: in r²SCAN+U and on the same k-points, another state, with opposed spins and no net moment, has a gap that is 0.28 eV wider."]}, "run_times": {"this_property": ["r²SCAN+U single point (9 atoms, 288 k-points, spin-polarised): 36 s on 4 vCPUs (Intel Xeon).", "r²SCAN+U single point, 168 runs (spin-polarised): from 8 s (9 atoms, 288 k-points) to 2.7 min (36 atoms, 72 k-points) on 16 vCPUs, summing to 2.3 h.", "PBEsol+U single point, 2 runs (9 atoms, spin-polarised): 8 s (108 k-points) and 19 s (432 k-points) on 4 vCPUs (AMD EPYC).", "PBEsol+U relaxation (9 atoms, 108 k-points, spin-polarised, 8 steps): 21 s on 4 vCPUs (AMD EPYC).", "PBEsol+U single point with band energies, 2 runs (9 atoms, 432 k-points, spin-polarised): 8 s (bands at 60 k-points) and 10 s (bands at 179 k-points) on 16 vCPUs (AMD EPYC).", "PBEsol+U DFPT permittivity and Born charges with their ground state (9 atoms, 240 k-points, 288-point k-mesh for the field's response in a reduced basis, 1,120-point k-mesh for the sum of the electric susceptibility, spin-polarised): 2.9 min on 16 vCPUs (AMD EPYC).", "phonopy, phonon spectrum and thermal properties from given force constants (9 atoms): 5 s on 4 vCPUs (Intel Xeon).", "phonopy, phonon density of states from given force constants (9 atoms): 3 s on 4 vCPUs (Intel Xeon).", "phonopy, phonon dispersion from given force constants (9 atoms): 1 s on 4 vCPUs (Intel Xeon).", "Together these used 38 vCPU-hours."]}}